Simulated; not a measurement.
{"material": "amorphous Y₂O₃ on GaN", "family": "amorphous insulators on GaN and silicon carbide", "design": {"channel": "GaN", "host": "Y", "guest": null, "share": 0.1, "nitrogen": 0}, "what": "one cell of amorphous Y₂O₃", "formula": "Y40O60", "method": "Quenched from the melt with the learned potential PET-MAD, which also gave the vibrations, and relaxed with its cell in r²SCAN (our DFT code). The gap with vibrations is from one snapshot, so its difference from the gap at rest is noisy. A gap is at Γ. It passes over one filled level for every 20 anions, and up to as many empty ones that are spread over fewer than ten atoms. The optical permittivity is from r²SCAN in VASP.", "check_against_measurements": {"summary": "Barriers for holes were compared with 18 photoemission values from three groups, mostly of simple oxides on GaN. A change of insulator within one group's values was 0.63 eV off, against 1.03 eV for predicting no change, but among the metal oxides alone it was hardly better than predicting no change. Barriers for electrons failed the same check (1.6 eV off, no better than no change), and oxynitrides, the interface's own dipole and the other properties are unchecked.", "properties": {"barrier for holes": {"bar": "missed, with an error in a change of 0.63 eV, where 0.5 was allowed and predicting no change gives 1.03", "least_change_taken_as_resolved": "0.65 eV"}}, "failed": {"barrier for electrons": "an error in a change of 1.63 eV, against a bar of 0.50 and 1.60 for predicting no change"}}, "caveats": ["The hybrid's gaps of these glasses can miss those of real films by about 2 eV either way. Silica's is 9.9 eV against a measured 8.9 (Afanas'ev and Stesmans, 2000), and MgO's barriers on GaN are 2.3 eV for holes and 0.1 for electrons, against a measured 1.2 and 2.8 (Supardan and colleagues, 2019)."], "caution": "Some of these results are doubtful; see the notes after them.", "quench_ps": 13.8, "partly_crystallised": false, "density_g_cm3": 4.94, "optical_permittivity_zz": 3.743, "gap_ev": {"r2scan": 3.776, "hse06": 4.78, "dielectric_dependent_pbe0": 5.66, "dielectric_dependent_pbe0_with_vibrations": 5.608}, "cations": {"Y": {"anions_around": 6.0, "median_bond_angstrom": 2.277}}, "largest_force_left_ev_angstrom": 0.049, "structure_from_learned_potential": {"lattice_angstrom": [[11.614, 0.0, 0.0], [0.0, 11.614, 0.0], [0.0, 0.0, 11.614]], "sites_fractional": [["Y", 0.0094, 0.0245, 0.4204], ["Y", 0.9835, 0.8331, 0.1918], ["Y", 0.3676, 0.3149, 0.5834], ["Y", 0.1972, 0.7498, 0.0036], ["Y", 0.1325, 0.3838, 0.0697], ["O", 0.4671, 0.417, 0.2906], ["O", 0.6458, 0.942, 0.7882], ["Y", 0.6979, 0.5687, 0.8978], ["O", 0.0681, 0.4317, 0.7526], ["O", 0.8489, 0.2395, 0.2], ["O", 0.3715, 0.9228, 0.4808], ["O", 0.4432, 0.4957, 0.8528], ["O", 0.0761, 0.4042, 0.2454], ["Y", 0.4886, 0.5571, 0.6809], ["O", 0.8304, 0.7495, 0.2593], ["O", 0.3612, 0.9264, 0.2362], ["O", 0.069, 0.6388, 0.625], ["O", 0.3783, 0.2709, 0.773], ["Y", 0.7885, 0.0996, 0.8259], ["O", 0.0177, 0.01, 0.2214], ["Y", 0.7194, 0.8591, 0.3821], ["O", 0.2993, 0.4894, 0.6573], ["Y", 0.4359, 0.5581, 0.0334], ["O", 0.0002, 0.2145, 0.401], ["Y", 0.4327, 0.0551, 0.3527], ["O", 0.826, 0.0098, 0.4085], ["Y", 0.7292, 0.3149, 0.641], ["Y", 0.6142, 0.0707, 0.0721], ["O", 0.7369, 0.2956, 0.4498], ["O", 0.6051, 0.6663, 0.0456], ["O", 0.3781, 0.7391, 0.9705], ["O", 0.4579, 0.1686, 0.9922], ["O", 0.6085, 0.6935, 0.7721], ["Y", 0.224, 0.8502, 0.3662], ["O", 0.5641, 0.4104, 0.0326], ["Y", 0.4393, 0.2952, 0.1465], ["Y", 0.4742, 0.7685, 0.4923], ["Y", 0.9464, 0.1242, 0.0911], ["O", 0.5459, 0.3877, 0.587], ["O", 0.313, 0.4118, 0.0596], ["Y", 0.2203, 0.7518, 0.6407], ["O", 0.9679, 0.1163, 0.9042], ["O", 0.6779, 0.4266, 0.7838], ["O", 0.1676, 0.8193, 0.1767], ["O", 0.2553, 0.3974, 0.4319], ["Y", 0.0194, 0.6133, 0.813], ["Y", 0.0542, 0.2324, 0.7615], ["Y", 0.1227, 0.4495, 0.5713], ["O", 0.4073, 0.7371, 0.6718], ["O", 0.1975, 0.0565, 0.3849], ["Y", 0.7353, 0.1518, 0.3297], ["O", 0.8739, 0.2156, 0.7038], ["O", 0.7418, 0.4631, 0.2789], ["Y", 0.5464, 0.3038, 0.8654], ["O", 0.2072, 0.9745, 0.9798], ["O", 0.1393, 0.7701, 0.8165], ["O", 0.2781, 0.697, 0.4542], ["O", 0.1582, 0.0704, 0.7546], ["O", 0.8018, 0.5183, 0.0481], ["Y", 0.7279, 0.3493, 0.1008], ["Y", 0.3444, 0.5472, 0.3499], ["Y", 0.9137, 0.3724, 0.3388], ["O", 0.9808, 0.8178, 0.0007], ["O", 0.7962, 0.9986, 0.0516], ["O", 0.4273, 0.1436, 0.5272], ["O", 0.8711, 0.9179, 0.7964], ["Y", 0.304, 0.1208, 0.8781], ["Y", 0.8006, 0.8414, 0.9535], ["Y", 0.9603, 0.6792, 0.4734], ["Y", 0.7171, 0.624, 0.1911], ["O", 0.839, 0.6785, 0.8291], ["O", 0.0338, 0.8219, 0.3769], ["O", 0.1223, 0.2004, 0.1346], ["O", 0.3349, 0.1738, 0.2424], ["O", 0.6333, 0.1815, 0.7262], ["O", 0.1753, 0.2754, 0.9053], ["O", 0.3925, 0.993, 0.7519], ["O", 0.5568, 0.9043, 0.0139], ["O", 0.6093, 0.0074, 0.2885], ["Y", 0.2121, 0.0294, 0.1603], ["Y", 0.476, 0.801, 0.1528], ["Y", 0.4853, 0.8332, 0.8436], ["Y", 0.1713, 0.2537, 0.3315], ["O", 0.1789, 0.25, 0.6011], ["O", 0.3674, 0.644, 0.1903], ["O", 0.1406, 0.905, 0.5649], ["O", 0.9661, 0.4927, 0.4687], ["O", 0.7071, 0.2098, 0.9643], ["O", 0.1432, 0.5613, 0.955], ["Y", 0.0568, 0.9452, 0.8507], ["Y", 0.2534, 0.0514, 0.5897], ["O", 0.6093, 0.223, 0.2003], ["Y", 0.2637, 0.4275, 0.8353], ["Y", 0.6023, 0.4351, 0.4079], ["Y", 0.5413, 0.0366, 0.6496], ["Y", 0.7422, 0.8038, 0.6893], ["O", 0.6148, 0.8869, 0.5491], ["O", 0.4957, 0.5817, 0.476], ["O", 0.8014, 0.7441, 0.5236], ["O", 0.5837, 0.746, 0.3044]]}, "structure_after_r2scan": {"lattice_angstrom": [[11.612, 0.337, 0.491], [0.337, 11.677, -0.746], [0.491, -0.746, 11.275]], "sites_fractional": [["Y", 0.985, 0.9869, 0.5143], ["Y", 0.9926, 0.9051, 0.2076], ["Y", 0.3603, 0.3156, 0.5476], ["Y", 0.2029, 0.7339, 0.9923], ["Y", 0.171, 0.3846, 0.0934], ["O", 0.4474, 0.3531, 0.363], ["O", 0.6307, 0.9642, 0.7982], ["Y", 0.6838, 0.5713, 0.882], ["O", 0.0469, 0.4592, 0.7817], ["O", 0.8288, 0.2505, 0.1728], ["O", 0.3608, 0.8958, 0.4544], ["O", 0.4905, 0.5038, 0.8555], ["O", 0.0455, 0.3204, 0.2146], ["Y", 0.4685, 0.5735, 0.6844], ["O", 0.8279, 0.797, 0.2052], ["O", 0.3838, 0.9229, 0.2207], ["O", 0.0277, 0.6344, 0.6266], ["O", 0.3801, 0.2776, 0.7932], ["Y", 0.7897, 0.0946, 0.8011], ["O", 0.0806, 0.0802, 0.2203], ["Y", 0.7429, 0.8702, 0.3929], ["O", 0.2832, 0.5227, 0.6592], ["Y", 0.4244, 0.5379, 0.0511], ["O", 0.9595, 0.3487, 0.4903], ["Y", 0.4534, 0.0515, 0.3424], ["O", 0.8687, 0.0098, 0.3686], ["Y", 0.7905, 0.2853, 0.5991], ["Y", 0.583, 0.0493, 0.0044], ["O", 0.7418, 0.285, 0.4159], ["O", 0.5949, 0.6196, 0.0667], ["O", 0.3919, 0.7551, 0.9718], ["O", 0.4096, 0.0201, 0.9732], ["O", 0.6013, 0.696, 0.7555], ["Y", 0.2487, 0.8123, 0.3199], ["O", 0.5264, 0.3693, 0.0436], ["Y", 0.4203, 0.2749, 0.1792], ["Y", 0.4923, 0.7634, 0.4743], ["Y", 0.9899, 0.1546, 0.0791], ["O", 0.5283, 0.3905, 0.6047], ["O", 0.319, 0.4418, 0.1821], ["Y", 0.2102, 0.7194, 0.6313], ["O", 0.9358, 0.1558, 0.897], ["O", 0.7288, 0.4032, 0.7643], ["O", 0.1794, 0.8513, 0.1537], ["O", 0.2183, 0.3887, 0.4299], ["Y", 0.9924, 0.6412, 0.8294], ["Y", 0.0372, 0.249, 0.7704], ["Y", 0.0915, 0.4473, 0.5813], ["O", 0.3894, 0.7505, 0.6649], ["O", 0.1316, 0.0821, 0.4717], ["Y", 0.7475, 0.1209, 0.2795], ["O", 0.9072, 0.1476, 0.6506], ["O", 0.7006, 0.4554, 0.2572], ["Y", 0.5592, 0.3186, 0.8147], ["O", 0.1469, 0.0214, 0.9741], ["O", 0.1445, 0.7611, 0.8171], ["O", 0.196, 0.6635, 0.4336], ["O", 0.1517, 0.0951, 0.7551], ["O", 0.7982, 0.5011, 0.0239], ["Y", 0.7156, 0.3489, 0.0697], ["Y", 0.3286, 0.5257, 0.3612], ["Y", 0.8811, 0.3884, 0.3187], ["O", 0.0002, 0.7625, 0.0083], ["O", 0.8677, 0.0133, 0.1088], ["O", 0.409, 0.1331, 0.5292], ["O", 0.8719, 0.9195, 0.8207], ["Y", 0.2877, 0.1385, 0.8792], ["Y", 0.8237, 0.8463, 0.0105], ["Y", 0.9916, 0.6933, 0.4501], ["Y", 0.7512, 0.6199, 0.196], ["O", 0.8128, 0.698, 0.8497], ["O", 0.0532, 0.8392, 0.3679], ["O", 0.2784, 0.2214, 0.0728], ["O", 0.3114, 0.1573, 0.2863], ["O", 0.6618, 0.1751, 0.68], ["O", 0.1447, 0.2999, 0.9179], ["O", 0.3911, 0.003, 0.7275], ["O", 0.635, 0.8802, 0.0399], ["O", 0.6266, 0.0271, 0.4066], ["Y", 0.2597, 0.0252, 0.1269], ["Y", 0.5078, 0.7862, 0.1374], ["Y", 0.4606, 0.8546, 0.8211], ["Y", 0.1326, 0.2178, 0.3584], ["O", 0.1888, 0.2991, 0.6461], ["O", 0.3754, 0.67, 0.2362], ["O", 0.1201, 0.8919, 0.6208], ["O", 0.891, 0.5791, 0.3364], ["O", 0.6689, 0.1961, 0.9348], ["O", 0.2314, 0.5407, 0.9874], ["Y", 0.0618, 0.9498, 0.8206], ["Y", 0.2581, 0.0289, 0.5908], ["O", 0.5695, 0.1364, 0.1951], ["Y", 0.2422, 0.4216, 0.8133], ["Y", 0.5967, 0.4206, 0.4199], ["Y", 0.5503, 0.0421, 0.6195], ["Y", 0.7443, 0.8099, 0.7098], ["O", 0.6208, 0.8576, 0.5646], ["O", 0.4817, 0.579, 0.4731], ["O", 0.8603, 0.8286, 0.5388], ["O", 0.6116, 0.7552, 0.3082]]}, "notes_on_the_results": {"known_limit": "Against 12 measured cases on GaN and SiC, ten of this method's conduction edges were within about 0.8 eV, as often high as low. MgO's was about 3 eV too low, and that of an oxide of Al and Ti 1.5 eV too high. So a change in the barrier for electrons between insulators was no better than predicting none. "}, "run_times": ["r²SCAN and HSE06 on the channel's crystal in our DFT code (4 atoms): 11 s on 16 vCPUs (Intel Xeon).", "melt, quench and vibrations of the glass with PET-MAD, 6 runs (100 atoms): 794 to 1,457 s each on 4 vCPUs (AMD EPYC, Intel Xeon).", "r²SCAN relaxation of the glass in our DFT code, 6 runs (100 atoms): 71 to 793 s each on 16 vCPUs (AMD EPYC, Intel Xeon).", "levels of the glass in our DFT code, once with HSE06 and twice with dielectric-dependent PBE0, 6 runs (100 atoms): 268 to 374 s each on 16 vCPUs (AMD EPYC, Intel Xeon).", "melt and quench of the insulator on the channel with PET-MAD, 10 runs (282 atoms): 665 to 1,709 s each on 16 vCPUs (AMD EPYC, Intel Xeon).", "r²SCAN relaxation of the stack in our DFT code, 10 runs (372 atoms): 448 to 939 s each on 16 vCPUs (AMD EPYC, Intel Xeon)."]}